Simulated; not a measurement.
{"subject": "2H-MoS₂ with As on 6.25% of the S sites (2.3×10²¹ cm⁻³)", "series": ["Dopants on 6.25% of the S sites of 2H-MoS₂ (2.3×10²¹ cm⁻³)", "As on S in 2H-MoS₂"], "host": {"name": "2H-MoS₂", "space_group": "P6_3/mmc", "conventional_vectors_ang": {"a": [3.173, 0.0, 0.0], "b": [-1.587, 2.748, 0.0], "c": [0.0, 0.0, 12.436]}, "about": "Its lattice was relaxed beforehand in our DFT code, with r²SCAN+rVV10. It's the bulk layered crystal, and not a monolayer. Where the cell has several layers, only one holds a dopant.", "conduction_edge_at": "0.53 of the way from Γ to K", "valence_edge_at": "Γ"}, "cell": {"about": "One neutral dopant in a periodic cell with the undoped lattice, so the dopants form an ordered array, all of them substitutional, with no pairs, clusters or compensating defects. It doesn't show whether so much can be dissolved, or how much of it would be active in a real sample. In particular, one neutral dopant can't form a negative DX centre by taking another's electron.", "formula": "Mo8S15As", "nearest_dopants_apart_ang": 6.3, "vectors_ang": [[3.173, -5.496, 0.0], [-3.173, -5.496, 0.0], [0.0, 0.0, -12.436]]}, "structure": {"method": "r²SCAN+rVV10 in VASP 6.6.1 (our patched build), on a k-mesh of 4×4×4, shifted off Γ, with our own optimiser. PBEsol first relaxed 6 starts with no symmetry in a cell of 72 atoms: the dopant on its site, with its neighbours moved out or in, with a bond broken in either of two ways, and shaken. r²SCAN+rVV10 then relaxed the lowest few there, each with the symmetry that it nearly had, and the best once more with no symmetry and a bond stretched. The lowest, and up to three others that might be lower at this concentration, were then relaxed in this cell. A form with less symmetry is taken only if it's lower by about 0.03 eV. In r²SCAN+rVV10, a dopant whose valence differs from the replaced atom's began with a moment, and unless one is given lost it, or was lower without it. A hybrid's own relaxation, which wasn't run, might trap a carrier that this leaves free. On a k-mesh of 6×6×6, shifted off Γ, the best form's forces were large, so it was relaxed again there.", "site": "S site, beside 3 Mo", "point_group": "3m", "keeps_the_site's_symmetry": true, "dopant's_move_ang": 0.18, "bonds_ang": ["Mo 2.528", "Mo 2.528", "Mo 2.528"], "the_replaced_atom's_bonds_ang": ["Mo 2.405", "Mo 2.405", "Mo 2.405"], "atoms_near_the_dopant_ang": ["As 0.000 0.000 0.000", "Mo 0.000 1.841 1.732", "Mo -1.595 -0.921 1.732", "Mo 1.595 -0.921 1.732"]}, "lattice_strain": {"method": "r²SCAN+rVV10 in VASP 6.6.1 (our patched build): the doped cell's stress, less the undoped cell's and corrected for the plane waves' cutoff and the forces left on its atoms, over the host's stiffness. This is the strain that would free the cell, to first order, averaged over the dopant's orientations. It includes the free carriers' own effect. The bands below are at the undoped lattice, and the gap's further change is the undoped host's under this strain, in r²SCAN+rVV10.", "known_error": "Against measured lattices, for 17 dopants in Si, Ge, diamond, GaAs, GaSb and two oxides, the median error in the strain over the dopants' density was 0.25 Å³, or 9%, with every sign right, which passed our check. In those oxides, Nb's in SrTiO₃ was 1% too large, and Sn's in In₂O₃ 37% too small. It has no layered host.", "mean_linear_strain_percent": -0.109, "by_axis_percent": {"across c": 0.519, "along c": -1.364}, "linear_strain_over_the_dopants'_density_ang3": -0.47, "gap's_further_change_eV": -0.083}, "bands": {"method": "Each method is a self-consistent run in VASP 6.6.1 (our patched build) on the structure above, with a Gaussian smearing of 0.08 eV and no spin–orbit coupling. Our own script unfolds its orbitals by projecting them on the host's Bloch states. A doped cell's band edge is where most of the weight of the host's edge state has gone, so the dopant's own states may lie in the gap beyond it. Where the dopant splits degenerate states, an edge or valley is the mean of those that fold onto one k-point of the cell. Changes are from the same cell with no dopant, and an edge's own shift is against the mean potential at the cores of the host's atoms beyond the dopant's neighbours. A share on an atom is that of the weight within all the atoms' spheres. Carriers count as free where over half of their orbital (or 35%, if that gives a whole number of them) lies on the host's few states nearest the edge, or nearly all on its nearest dozen, and the edge itself holds some. Two filled orbitals that share one such state evenly count as one. The plane waves reach 330 eV, with the PAW files As_GW, Mo_sv and S_GW. The undoped host's Fermi surface for that many carriers comes from fine k-meshes of its primitive cell, in the same method, at 0 K, and gives the rigid bands' values. The unfolded band's shift and slope at 4 pairs of k-points then give the values with the dopant, and those with the same carriers in a uniform background in its place. Those points lie away from the array's Bragg planes, on HSE06's surface for the nearest of 0.5, 1, 2 or 3 carriers in the cell. An ordered array also slows an orbital just by mixing in the host's states that it folds nearby, as a random alloy wouldn't. So the slope is divided by that which the same mixture of up to 14 of the nearest would have in the rigid bands. The Fermi level and the edges keep the array's repulsion between those states, except among nearly level ones, whose mean is taken. The optical mass is ne²/ε₀ωp², with ωp unscreened, so a measured plasma edge lies lower by about √ε∞. It has no enhancement by phonons. None of these functionals has the carriers' dynamical screening, which narrows a real doped crystal's gap, and only the hybrid has part of their exchange.", "known_error": "The masses missed our check against measured plasma energies: for 10 pairs of host and dopant, HSE06's median error was 32%, and the meta-GGAs' 19 to 34%. In HSE06, Mo in In₂O₃ got no mass, and counts as a miss. P in Ge was within 1%, Sn in In₂O₃ about 10% too light, C in GaAs 45% too heavy, and Nb in SrTiO₃ 65% too light. Two labs' masses for Al in ZnO themselves differ by a factor of 1.8. The rise of the absorption edge, or of the Fermi level over the valence edge, missed our check: for 10 donors in oxides and GaN, HSE06's was always above the measured one, by a median of 0.24 eV, or 82%, and the meta-GGAs' by 0.23 to 0.29 eV. It had the right order in 39 of the 41 pairs of one lab's samples that differ by over 0.05 eV. The gap's narrowing by carriers missed our check: for Si in β-Ga₂O₃ and Zn in GaAs, HSE06 gave only about 12% of that inferred from measurements, and the meta-GGAs about 5%. In our tests on F in ZnO and Al in Si, a cutoff of 620 eV with finer grids moved the meta-GGAs' change of gap, Fermi level and mass by at most 1%. For Al in 54 atoms of Si, a finer k-mesh moved HSE06's by 3%, 1% and under 1%. The array's shape matters. For 147 dopants in two shapes of cell, scaled to one concentration, r²SCAN's change of gap differed by a median of 0.012 eV (28% of it), and for one in ten by over 0.04 eV, or more than its own size. Between two shapes of cell, for 120 donors and acceptors in r²SCAN, the dopant's effect on the Fermi level differed by a median of 0.006 eV (2% of its depth), and for one in ten by over 0.04 eV (9%). Its effect on the mass differed by under 4% of the mass for nine in ten. ", "HSE06, a screened hybrid": {"k_mesh": "3×3×3, through Γ", "spin": "It was run without spin.", "outcome": "Each dopant gives 1 free hole to the host's valence band, or 2.3×10²¹ cm⁻³.", "undoped_gap_eV": 1.489, "gap_change_eV": -0.279, "conduction_edge": {"shift_eV": 0.05, "weight_kept_percent": 95, "on_the_dopant_percent": 0.8, "split_between": [{"shift_eV": 0.042, "weight_percent": 80}, {"shift_eV": 0.093, "weight_percent": 14}]}, "valence_edge": {"shift_eV": 0.328, "weight_kept_percent": 89, "on_the_dopant_percent": 7.8, "split_between": [{"shift_eV": -0.668, "weight_percent": 7}, {"shift_eV": 0.328, "weight_percent": 89}]}, "next_valleys": [{"band": "conduction", "at": "K", "from_the_edge_when_undoped_eV": 0.002, "change_eV": 0.079}], "free_holes": {"with_the_dopant": {"optical_mass_in_electron_masses": 0.91, "unscreened_plasma_energy_eV": 1.87}, "undoped_in_a_uniform_background": {"gap_change_eV": -0.072, "fermi_level_below_the_valence_edge_eV": 0.745, "optical_mass_in_electron_masses": 0.859, "unscreened_plasma_energy_eV": 1.92}, "undoped_with_rigid_bands": {"fermi_level_below_the_valence_edge_eV": 0.717, "optical_mass_in_electron_masses": 0.877, "optical_mass_by_axis": {"across c": 0.785, "along c": 1.15}, "unscreened_plasma_energy_eV": 1.9, "states_at_the_fermi_level_per_eV_cm3": 9.9e+21}}, "band_at_the_fermi_surface": {"slope_over_the_undoped_band's": 0.96, "at_each_pair_of_k_points": [0.92, 1.0, 0.96], "with_only_the_seven_nearest_put_down_to_the_array": 0.91, "with_the_array's_own_slowing": 0.66, "weight_kept_percent": 64, "on_the_dopant_percent": 8.0, "mostly_in_its_shell": "p", "on_the_replaced_atom_when_undoped_percent": 2.4}, "notes": ["At some of the sampled k-points the unfolded band isn't well defined, and the values rest on the others.", "It's given no Fermi level with the dopant, since in such layered cells the sampled k-points often disagree with the cell's own k-mesh. Its mass rests on the same points, and so is uncertain.", "The mass with the dopant is rough, and may change much with the cell, since the band keeps only 64% of its weight at the sampled k-points."]}, "r²SCAN, a meta-GGA": {"k_mesh": "6×6×6, shifted off Γ", "spin": "It was started with a moment, and lost it.", "outcome": "Each dopant gives 1 free hole to the host's valence band, or 2.3×10²¹ cm⁻³.", "undoped_gap_eV": 1.03, "gap_change_eV": -0.181, "conduction_edge": {"shift_eV": 0.041, "weight_kept_percent": 92, "on_the_dopant_percent": 0.7}, "valence_edge": {"shift_eV": 0.222, "weight_kept_percent": 90, "on_the_dopant_percent": 7.1}, "next_valleys": [{"band": "conduction", "at": "K", "from_the_edge_when_undoped_eV": 0.064, "change_eV": null}], "free_holes": {"with_the_dopant": {"optical_mass_in_electron_masses": 1.06, "unscreened_plasma_energy_eV": 1.73}, "undoped_in_a_uniform_background": {"gap_change_eV": 0.022, "fermi_level_below_the_valence_edge_eV": 0.7, "optical_mass_in_electron_masses": 0.975, "unscreened_plasma_energy_eV": 1.81}, "undoped_with_rigid_bands": {"fermi_level_below_the_valence_edge_eV": 0.709, "optical_mass_in_electron_masses": 0.96, "optical_mass_by_axis": {"across c": 0.884, "along c": 1.16}, "unscreened_plasma_energy_eV": 1.82, "states_at_the_fermi_level_per_eV_cm3": 8.5e+21}, "rigid_bands'_change_with_spin_orbit_coupling": {"fermi_level's_depth_eV": -0.013, "optical_mass_percent": 0}}, "band_at_the_fermi_surface": {"slope_over_the_undoped_band's": 0.9, "at_each_pair_of_k_points": [0.86, 0.95, 0.89], "with_only_the_seven_nearest_put_down_to_the_array": 0.83, "with_the_array's_own_slowing": 0.59, "weight_kept_percent": 59, "on_the_dopant_percent": 9.7, "mostly_in_its_shell": "p", "on_the_replaced_atom_when_undoped_percent": 2.4}, "notes": ["At some of the sampled k-points the unfolded band isn't well defined, and the values rest on the others.", "It's given no Fermi level with the dopant, since in such layered cells the sampled k-points often disagree with the cell's own k-mesh. Its mass rests on the same points, and so is uncertain.", "The mass with the dopant is rough, and may change much with the cell, since the band keeps only 59% of its weight at the sampled k-points."]}, "TASK, a meta-GGA made for band gaps": {"k_mesh": "6×6×6, shifted off Γ", "spin": "It was started with a moment, and lost it.", "outcome": "Each dopant gives 1 free hole to the host's valence band, or 2.3×10²¹ cm⁻³.", "undoped_gap_eV": 1.225, "gap_change_eV": -0.218, "conduction_edge": {"shift_eV": 0.026, "weight_kept_percent": 89, "on_the_dopant_percent": 0.6}, "valence_edge": {"shift_eV": 0.244, "weight_kept_percent": 90, "on_the_dopant_percent": 7.1}, "next_valleys": [{"band": "conduction", "at": "K", "from_the_edge_when_undoped_eV": -0.072, "change_eV": null}], "free_holes": {"with_the_dopant": {"optical_mass_in_electron_masses": 0.979, "unscreened_plasma_energy_eV": 1.8}, "undoped_in_a_uniform_background": {"gap_change_eV": 0.017, "fermi_level_below_the_valence_edge_eV": 0.735, "optical_mass_in_electron_masses": 0.943, "unscreened_plasma_energy_eV": 1.84}, "undoped_with_rigid_bands": {"fermi_level_below_the_valence_edge_eV": 0.741, "optical_mass_in_electron_masses": 0.935, "optical_mass_by_axis": {"across c": 0.852, "along c": 1.16}, "unscreened_plasma_energy_eV": 1.84, "states_at_the_fermi_level_per_eV_cm3": 8.1e+21}}, "band_at_the_fermi_surface": {"slope_over_the_undoped_band's": 0.95, "at_each_pair_of_k_points": [0.9, 0.99, 0.96], "with_only_the_seven_nearest_put_down_to_the_array": 0.9, "with_the_array's_own_slowing": 0.63, "weight_kept_percent": 59, "on_the_dopant_percent": 9.6, "mostly_in_its_shell": "p", "on_the_replaced_atom_when_undoped_percent": 2.3}, "notes": ["At some of the sampled k-points the unfolded band isn't well defined, and the values rest on the others.", "It's given no Fermi level with the dopant, since the sampled k-points put it 0.77 eV into the band, but the cell's own k-mesh 0.60 eV.", "The mass with the dopant is rough, and may change much with the cell, since the band keeps only 59% of its weight at the sampled k-points.", "In this method the undoped conduction band has another state 0.07 eV further into the gap than the edge that is followed, and so a narrower gap than is given."]}, "LAK, a meta-GGA made for gaps and bonding": {"k_mesh": "6×6×6, shifted off Γ", "spin": "It was started with a moment, and lost it.", "outcome": "Each dopant gives 1 free hole to the host's valence band, or 2.3×10²¹ cm⁻³.", "undoped_gap_eV": 1.08, "gap_change_eV": -0.195, "conduction_edge": {"shift_eV": 0.043, "weight_kept_percent": 92, "on_the_dopant_percent": 0.6}, "valence_edge": {"shift_eV": 0.238, "weight_kept_percent": 90, "on_the_dopant_percent": 7.1}, "next_valleys": [{"band": "conduction", "at": "K", "from_the_edge_when_undoped_eV": 0.039, "change_eV": null}], "free_holes": {"with_the_dopant": {"optical_mass_in_electron_masses": 1.04, "unscreened_plasma_energy_eV": 1.75}, "undoped_in_a_uniform_background": {"gap_change_eV": 0.011, "fermi_level_below_the_valence_edge_eV": 0.716, "optical_mass_in_electron_masses": 0.976, "unscreened_plasma_energy_eV": 1.8}, "undoped_with_rigid_bands": {"fermi_level_below_the_valence_edge_eV": 0.719, "optical_mass_in_electron_masses": 0.966, "optical_mass_by_axis": {"across c": 0.898, "along c": 1.14}, "unscreened_plasma_energy_eV": 1.81, "states_at_the_fermi_level_per_eV_cm3": 8e+21}}, "band_at_the_fermi_surface": {"slope_over_the_undoped_band's": 0.93, "at_each_pair_of_k_points": [0.89, 0.97, 0.92], "with_only_the_seven_nearest_put_down_to_the_array": 0.87, "with_the_array's_own_slowing": 0.6, "weight_kept_percent": 59, "on_the_dopant_percent": 9.7, "mostly_in_its_shell": "p", "on_the_replaced_atom_when_undoped_percent": 2.3}, "notes": ["At some of the sampled k-points the unfolded band isn't well defined, and the values rest on the others.", "It's given no Fermi level with the dopant, since in such layered cells the sampled k-points often disagree with the cell's own k-mesh. Its mass rests on the same points, and so is uncertain.", "The mass with the dopant is rough, and may change much with the cell, since the band keeps only 59% of its weight at the sampled k-points."]}, "agreement": "The methods agree on the number of free carriers. At the undoped lattice the gap narrows in HSE06, r²SCAN, TASK and LAK. Against the rigid bands', the optical mass changes by no more than 8% in HSE06, TASK and LAK, and rises in r²SCAN. That difference may be due to the correction for the array, rather than to the functionals."}, "run_times": ["PBEsol relaxation of a doped cell in VASP, 6 runs (72 atoms): 508 to 1,504 s each on 8 vCPUs (AMD EPYC, Intel Xeon).", "r²SCAN+rVV10 relaxation of a doped cell in VASP, 3 runs (24 to 72 atoms): 542 to 2,639 s each on 32 vCPUs (AMD EPYC, Intel Xeon).", "r²SCAN+rVV10 relaxation of a doped cell in VASP (24 atoms): 705 s on 8 vCPUs (Intel Xeon).", "r²SCAN bands of the doped cell in VASP, 2 runs (24 atoms): 401 to 901 s each on 16 vCPUs (AMD EPYC, Intel Xeon).", "r²SCAN+rVV10 relaxation of a doped cell in VASP (24 atoms): 187 s on 16 vCPUs (Intel Xeon).", "r²SCAN+rVV10 stress of the doped cell in VASP, 2 runs (24 atoms): 726 to 1,484 s each on 16 vCPUs (AMD EPYC, Intel Xeon).", "r²SCAN+rVV10 stress of the undoped cell in VASP (24 atoms): 735 s on 8 vCPUs (AMD EPYC).", "r²SCAN bands of the undoped cell in VASP (24 atoms): 194 s on 16 vCPUs (AMD EPYC).", "r²SCAN bands of the undoped cell with carriers in a uniform background in VASP (24 atoms): 284 s on 16 vCPUs (AMD EPYC).", "TASK bands of the doped cell in VASP (24 atoms): 381 s on 16 vCPUs (AMD EPYC).", "TASK bands of the undoped cell in VASP (24 atoms): 282 s on 16 vCPUs (Intel Xeon).", "TASK bands of the undoped cell with carriers in a uniform background in VASP (24 atoms): 293 s on 16 vCPUs (AMD EPYC).", "LAK bands of the doped cell in VASP (24 atoms): 553 s on 16 vCPUs (Intel Xeon).", "LAK bands of the undoped cell in VASP (24 atoms): 303 s on 16 vCPUs (AMD EPYC).", "LAK bands of the undoped cell with carriers in a uniform background in VASP (24 atoms): 184 s on 16 vCPUs (Intel Xeon).", "HSE06 bands of the doped cell in VASP (24 atoms): 918 s on 32 vCPUs (Intel Xeon).", "HSE06 bands of the undoped cell in VASP (24 atoms): 1,951 s on 32 vCPUs (AMD EPYC).", "HSE06 bands of the undoped cell with carriers in a uniform background in VASP (24 atoms): 2,032 s on 32 vCPUs (AMD EPYC)."]}